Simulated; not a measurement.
{"formula": "Rb2TlCo2F7", "space_group": "Imm2", "property": "magnetic ordering temperature, exchange couplings and magnons", "method": {"name": "r²SCAN+U (U = 2.3 eV on Co) fit to collinear orders' energies, with a classical Monte Carlo", "program": "The DFT code and UppASD 6.0.2", "known_error": "On oxides and fluorides with a U it was mostly too low, and came within a quarter of the measured ordering temperature for 7 of 9 in our first test but only 1 of 11 in a second, where it gave 0.1 to 2 times the measured one, and it was far too high for a ferromagnetic iodide."}, "notes": ["The couplings are from the energies of collinear orders, with the relaxed crystal held. 15 runs were made, in cells of up to 48 atoms. The k-meshes have 16 to 24 points.", "The Curie–Weiss temperature is much rougher than an ordering temperature, and can have the wrong sign where couplings compete.", "A coupling's neighbours are the number of such pairs that an atom of its first site has, on average.", "With the same couplings, quantum spins S would have mean-field and Curie–Weiss temperatures (S + 1)/S times as large as these classical ones.", "With a U the couplings and magnons may still be too strong. Classical spins order too low, which can hide that in the temperature.", "The values leave out spin–orbit coupling.", "The remaining notes are on the crystal's structure and ground state.", "In our tests on five chlorides and bromides, the gap in r²SCAN with a U was up to 1.5 eV too narrow. We have tested no fluoride, whose gap may be several eV too narrow.", "r²SCAN+U can choose the wrong magnetic order, or give one to a crystal that really has none.", "With a U, an order of the d orbitals can distort a crystal far more than it really does."], "caution": "Some of these results are doubtful; see the notes after them.", "values": {"neel_temperature_K": 70, "mean_field_temperature_K": 132, "curie_weiss_temperature_K": -140, "model_keeps_the_order": true, "magnon_bandwidth_meV": 23, "fastest_magnon_speed_km_per_s": 9.4, "mean_spins_with_what_they_induce_μB": {"Co": 3.0}, "chief_couplings": [{"pair": "Co–Co", "distance_Å": 4.14, "neighbours": 2, "spins": "opposed", "J_meV": -7.38}, {"pair": "Co–Co", "distance_Å": 4.14, "neighbours": 2, "spins": "opposed", "J_meV": -7.37}, {"pair": "Co–Co", "distance_Å": 4.14, "neighbours": 1, "spins": "opposed", "J_meV": -5.63}, {"pair": "Co–Co", "distance_Å": 5.85, "neighbours": 2, "spins": "parallel", "J_meV": -0.15}, {"pair": "Co–Co", "distance_Å": 5.85, "neighbours": 2, "spins": "parallel", "J_meV": -0.13}, {"pair": "Co–Co", "distance_Å": 5.85, "neighbours": 2, "spins": "parallel", "J_meV": -0.12}, {"pair": "Co–Co", "distance_Å": 5.85, "neighbours": 2, "spins": "parallel", "J_meV": -0.07}]}, "structure": {"cell": {"a": 4.136, "b": 21.992, "c": 4.137}, "sites": [["Rb", "4d", 0, 0.1851, 0], ["Tl", "2a", 0, 0, 0.0062], ["Co", "4d", 0, 0.4059, 0.0018], ["F", "2b", 0, 0.5, 0.997], ["F", "4d", 0, 0.0945, 0.5008], ["F", "4d", 0, 0.3137, 0.004], ["F", "4d", 0, 0.4054, 0.5016]], "relaxed_in": "r²SCAN+U (U = 2.3 eV on Co)", "starting_structure": "a calculated one from the Alexandria database"}, "ground_state": {"method": "r²SCAN+U", "program": "dft", "energy_above_hull_meV_per_atom": 18, "magnetic_order": "antiferromagnetic"}, "notes_on_the_results": {"notes": ["They are fitted to E = −Σ J e·e over pairs of unit vectors, so a positive J favours parallel spins. There are 8 couplings, out to 7.5 Å, which take in those of longer bonds. Of the couplings, 1 is too small to tell from none, and taken as none. The fit has no separate term for 3 bonds within that reach, the shortest at 7.17 Å, so their couplings are either missing or taken in by others. The fit misses the energies by 0.01 meV per spin, where those energies span 35 meV per spin.", "All of one atom's couplings add up to: Co +34.2 meV. In such a sum each counts as positive where it favours this order. In the model, parallel spins lie 35 meV per spin above this order, with the structure held.", "In the model this order is stable against every small turn, so no spiral, canting or other order lies lower.", "In one direction its order has next to no stiffness, since its layers or chains are hardly coupled or since couplings cancel, and a lone layer or chain of such spins never quite orders. So the Monte Carlo's figure is only an estimate: the temperature at which the order spreads across the finite sample that was simulated, or across one of its layers. Whether and where the real crystal orders would depend on its anisotropy and on quantum fluctuations, which are left out.", "The magnons are from linear spin-wave theory without anisotropy. The long waves' speed in the slowest direction couldn't be settled.", "The remaining notes are on the crystal's structure and ground state.", "The crystal's structure is within 0.1 Å of space group I4/mmm.", "The crystal's relaxation began in space group I4/mmm with 12 atoms in the primitive cell, and didn't keep that symmetry."]}, "run_times": {"this_property": ["r²SCAN+U single point, 15 runs (spin-polarised): from 15 s (24 atoms, 24 k-points) to 96 s (48 atoms, 18 k-points) on 16 vCPUs (Intel Xeon), summing to 10 min.", "UppASD, classical Heisenberg Monte Carlo temperature scan with the model's ground state and spin waves (4 spins and 26 couplings per cell, supercells of some thousands of spins): 29 s on 16 vCPUs (AMD EPYC).", "Together these used 2.9 vCPU-hours."]}}